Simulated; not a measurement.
{"formula": "Sc5PdPt2", "space_group": "Pbam", "property": "electric field gradients and quadrupole couplings", "method": {"name": "r²SCAN", "program": "our DFT code", "known_error": "These runs use's own PAW data, which differ from the ground state's."}, "notes": ["The gradients are for atoms at rest. Vzz is the tensor's principal value of largest size. A coupling is the size of eQVzz/h, for the isotope's tabulated quadrupole moment Q (Stone, IAEA, INDC(NDS)-0833, 2021). A site's number counts its element's sites in the structure's order.", "Spin–orbit coupling is left out, which can move the gradients at and beside Pt. In our tests it moved some heavy elements' by next to nothing, and Bi's in Bi₂Se₃ by over half.", "We haven't compared a gradient at Pt with measurement, so the known error doesn't cover it."], "caution": "Some of these results are doubtful; see the notes after them.", "values": {"sites": {"Sc1": {"Vzz_1e21_V_per_m2": 3.39, "asymmetry": 0.01, "isotope": "45Sc", "quadrupole_coupling_size_MHz": 18.0, "highest_NQR_line_MHz": 3.87}, "Sc2": {"Vzz_1e21_V_per_m2": 2.45, "asymmetry": 0.58, "isotope": "45Sc", "quadrupole_coupling_size_MHz": 13.0, "highest_NQR_line_MHz": 2.69}, "Sc3": {"Vzz_1e21_V_per_m2": -1.06, "asymmetry": 0.06, "isotope": "45Sc", "quadrupole_coupling_size_MHz": 5.66, "highest_NQR_line_MHz": 1.21}, "Pd": {"Vzz_1e21_V_per_m2": -15.1, "asymmetry": 0.45, "isotope": "105Pd", "quadrupole_coupling_size_MHz": 241, "highest_NQR_line_MHz": 69.7}, "Pt": {"Vzz_1e21_V_per_m2": 27.2, "asymmetry": 0.95, "Vzz_axis": "towards a neighbouring Sc"}}}, "structure": {"cell": {"a": 6.274, "b": 10.996, "c": 4.557}, "sites": [["Sc", "2a", 0, 0, 0], ["Sc", "4g", 0.1595, 0.2821, 0], ["Sc", "4h", 0.1815, 0.6013, 0.5], ["Pd", "2c", 0, 0.5, 0], ["Pt", "4h", 0.0894, 0.8502, 0.5]], "relaxed_in": "r²SCAN", "starting_structure": "a calculated one from the Alexandria database"}, "ground_state": {"method": "r²SCAN", "program": "our DFT code", "energy_above_hull_meV_per_atom": 79, "magnetic_order": "none"}, "notes_on_the_results": {"notes": ["By Löwdin's projections in our DFT code, Pt's d orbitals hold 9.01 electrons, and dxy + dx²−y² − (dxz + dyz)/2 − dz² is +0.01, with z along the axis of Vzz. These counts move charge from anions to cations, so they compare only between sites with like neighbours, and to about 0.03 electron. A positive imbalance makes Vzz more positive, but uneven p orbitals, which aren't counted, often outweigh it.", "The gradient at Pd and Pt is what is left of large parts that cancel. In our repeats of gradients over 0.3 × 10²¹ V/m² that passed our other checks, our DFT code's and VASP's sizes differed by over a quarter at 3 of 36 sites of Pd.", "At Sc1, Sc2, Sc3 and Pd, a coarser mesh of k-points may change the gradient by up to a quarter, or by 0.04 × 10²¹ V/m² where it is small.", "Where the asymmetry is near 1, Vzz's sign and axis say little."]}, "run_times": {"this_property": ["Our DFT code, r²SCAN single point with electric field gradients (16 atoms, 560 k-points): 3.6 min on 4 vCPUs (Intel Xeon).", "Our DFT code, r²SCAN single point with electric field gradients on a coarser k-mesh as a check (16 atoms, 288 k-points): 98 s on 4 vCPUs (Intel Xeon).", "Our DFT code, r²SCAN single point (16 atoms, 288 k-points): 31 s on 16 vCPUs (Intel Xeon).", "Together these used 29 vCPU-minutes."]}}